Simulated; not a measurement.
{"series": "The residual resistivity of Ir (fcc) with V on sites of Ir", "what_changes": "their number", "about": "These values are gathered from the members' own records, and the series may have further members that aren't given here. A pair of members is compared in the methods that have both. The methods disagree on it if two put it in opposite orders, each by more than any stated margin, and it's otherwise too close to tell if one is within that margin. Signs are counted likewise. A percentage is null where the mean size is within the margin. Agreement between methods doesn't show that they're right.", "quantities": [{"quantity": "the residual resistivity, in µΩ·cm", "methods_and_checks": ["The Kubo–Greenwood formula on plane-wave DFT in VASP, with our own extrapolation from an added scattering rate η to none, in three random supercells of about 200 sites, with their atoms at rest after relaxations by a learned potential and then PBEsol. The cells' scatter leaves a value unsure by several per cent or more, in all the methods alike, so close members' order is unsure. We didn't calculate whether a crystal would hold so much disorder. We compared about 680 of our results with about 3 defects for each 100 sites, in PBEsol, with the dilute limit by another method and program, which they needn't match exactly. In hosts with ample carriers, about 530 defects with no spin gave a median of 0.99 times that limit, with four fifths between 0.78 and 1.22 times, and all between 0.3 and 2.5. Another 70 weak scatterers, whose limit is under 5 µΩ·cm, gave 0.8 to 2.3 times, and 34 that were run with spin 0.2 to 1.9. In semimetals and other hosts with few carriers, 46 gave 0.1 to 3.3 times. That leaves out the cases that we call unresolved and ten whose guests lay in another place, and no larger amount was compared. The functionals share these errors, so their spread is no bound on them. This method narrowly passed its lab check on crystals. r²SCAN (or PBEsol, for three with moments) was off by a factor of 1.32 on average, where our limit for passing is 1.35, against the measured residual resistivities of 21 crystals with 2 to 26% of vacancies or solutes. It gave 0.6 to 1.3 times the measured value, but 3.5 times for one nitride whose perfect crystal is unstable. It put in the right order all ten pairs that differ only in amount, and whose measured values differ by over 20%. None had interstitials or exchanged atoms, and none was of NiAl, TiN, Ru, Mo, Rh or Ir."], "members": [{"member": "2.9 for each 100 of all its sites", "note": "Spin–orbit coupling, which these values lack, raised the resistivity of a lone defect of their sort by 25% in our other runs.", "r²SCAN": 6.9, "PBEsol": 6.4, "LDA": 6.4}, {"member": "12.0 for each 100 of all its sites", "note": "Spin–orbit coupling, which these values lack, raised the resistivity of a lone defect of their sort by 25% in our other runs.", "r²SCAN": 29.9, "PBEsol": 29.0, "LDA": 28.1}], "agreement": {"margin": 2.0, "all methods": {"on_each_member's_sign": {"agree": 2, "disagree": 0}, "on_each_pair's_order": {"agree": 1, "disagree": 0}}, "PBEsol against r²SCAN": {"on_each_member's_sign": {"agree": 2, "disagree": 0}, "on_each_pair's_order": {"agree": 1, "disagree": 0}, "mean_difference": -0.7, "mean_absolute_difference_as_percent_of_the_mean_size": 3.8, "mean_absolute_difference_in_changes_between_members_as_percent_of_their_mean_size": 1.7}, "LDA against r²SCAN": {"on_each_member's_sign": {"agree": 2, "disagree": 0}, "on_each_pair's_order": {"agree": 1, "disagree": 0}, "mean_difference": -1.15, "mean_absolute_difference_as_percent_of_the_mean_size": 6.2, "mean_absolute_difference_in_changes_between_members_as_percent_of_their_mean_size": 5.7}}}]}